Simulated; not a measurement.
{"formula": "Ba3Rh4Sb4", "space_group": "Immm", "property": "relaxed structure and formation energy", "method": {"name": "r²SCAN+rVV10", "program": "dft", "known_error": "On compounds with a large volume per atom in our tests, it missed measured formation enthalpies by 0.06 eV per atom and volumes by 1.7% on average. Its competing phases and elements may have used any of our builds. Put on one zero, their energies agreed within 0.13 meV per atom in nine of ten, but about one magnetic run in fifty ended in another state."}, "notes": ["A learned potential took the relaxation's first steps, and DFT finished it. No distortion of lower symmetry was looked for, except any that an order of spins or orbitals brings, so the crystal may be unstable against one.", "The values with spin–orbit coupling rest on a further run, with no atom moved and the spins started along c. All the others leave it out.", "The hull is built from a list of measured and predicted phases of these elements, in the same method. Most of those were relaxed by a learned potential and then loosely by DFT, which in a few left the potential's cell as it was.", "In our tests the cohesive energies of 22 transition metals missed by 0.4 eV per atom on average, and a compound carries its elements' errors in proportion.", "The states at the Fermi level are averaged over about 0.1 eV.", "A label such as Ba1 counts that element's sites, in the structure's order.", "The formation energy is relative to bcc Ba, fcc Rh and rhombohedral Sb.", "Our list of phases has no other structure of this formula, so none was compared."], "caution": "Some of these results are doubtful; see the notes after them.", "values": {"formation_energy_eV_per_atom": -0.785, "energy_above_hull_meV_per_atom": 80, "cohesive_energy_eV_per_atom": 4.53, "band_gap_eV": 0.0, "states_at_fermi_level_per_eV_per_atom": 0.66, "unenhanced_sommerfeld_coefficient_mJ_per_K2_per_mol_of_atoms": 1.55, "density_g_per_cm3": 7.65, "volume_Å3_per_atom": 25.86, "magnetic_order": "ferromagnetic", "kind_of_order_is_decided_in_this_method": false, "net_moment_μB_per_formula_unit": 0.46, "formation_energy_with_spin_orbit_eV_per_atom": -0.783, "band_gap_with_spin_orbit_eV": 0.0, "states_at_fermi_level_with_spin_orbit_per_eV_per_atom": 0.66, "dimensions_of_bonding": 3, "is_polar": false, "nearest_neighbours_Å": {"Rh–Sb": 2.6, "Ba–Sb": 3.42}, "neighbours": {"Ba1": "8 Sb at 3.58 Å and 4 Rh at 3.65 Å", "Ba2": "6 Sb (2 at 3.42 and 4 at 3.56 Å) and 8 Rh (4 at 3.46, 2 at 3.51 and 2 at 3.66 Å) [1 more Sb at 4.06 Å]", "Rh1": "4 Sb (2 at 2.63 and 2 at 2.67 Å), 4 Rh at 3.26 Å and 4 Ba (2 at 3.51 and 2 at 3.66 Å)", "Rh2": "3 Sb (1 at 2.60 and 2 at 2.61 Å) and 6 Ba (4 at 3.46 and 2 at 3.65 Å)", "Sb1": "2 Rh at 2.61 Å (119° apart), 1 Sb at 2.93 Å and 6 Ba (2 at 3.42 and 4 at 3.58 Å)", "Sb2": "5 Rh (1 at 2.60, 2 at 2.63 and 2 at 2.67 Å) and 4 Ba at 3.56 Å [1 more Ba at 4.06 Å]"}, "lowest_mixture_of_other_formulas": [{"formula": "BaRhSb", "space_group": "P2_1/c", "share_of_atoms": 0.545, "formation_energy_eV_per_atom": -0.911, "structure_is_by_analogy": true}, {"formula": "BaRh2Sb2", "space_group": "C2/c", "share_of_atoms": 0.455, "formation_energy_eV_per_atom": -0.811, "structure_is_from": "our own calculations"}], "energy_above_that_mixture_meV_per_atom": 80}, "structure": {"cell": {"a": 4.504, "b": 4.719, "c": 26.771}, "sites": [["Ba", "2a", 0, 0, 0], ["Ba", "4j", 0.5, 0, 0.1475], ["Rh", "4i", 0, 0, 0.248], ["Rh", "4j", 0.5, 0, 0.3961], ["Sb", "4i", 0, 0, 0.4452], ["Sb", "4j", 0.5, 0, 0.299]], "relaxed_in": "r²SCAN+rVV10", "before_relaxation": {"source": "a calculated one from the Alexandria database", "space_group": "Immm", "cell": {"a": 4.566, "b": 4.797, "c": 26.924}, "sites": [["Ba", "2a", 0, 0, 0], ["Ba", "4j", 0.5, 0, 0.1481], ["Rh", "4i", 0, 0, 0.2478], ["Rh", "4j", 0.5, 0, 0.3964], ["Sb", "4i", 0, 0, 0.4449], ["Sb", "4j", 0.5, 0, 0.2985]]}}, "notes_on_the_results": {"notes": ["The magnetic order is undecided, since the lowest states are too close to rank with confidence. DFT often gives a metal weak moments that the real one lacks, so this one's may not be real."]}, "run_times": {"relaxation_and_ground_state": ["The learned potential PET-MAD, first guess at the structure, which DFT may not use (11 atoms): 14 s on 4 vCPUs (AMD EPYC).", "r²SCAN+rVV10 single point, 2 runs (11 atoms): 15 s (120 k-points, light settings) and 21 s (35 k-points, spin-polarised) on 4 vCPUs (AMD EPYC).", "r²SCAN+rVV10 single point, 16 runs: from 12 s (11 atoms, 120 k-points, spin-polarised, light settings) to 80 s (22 atoms, 120 k-points, spin-polarised, light settings) on 16 vCPUs (AMD EPYC), summing to 8.6 min.", "r²SCAN+rVV10 relaxation, 2 runs (11 atoms, 128 k-points): 11 s (4 steps) and 28 s (spin-polarised, 5 steps) on 16 vCPUs (AMD EPYC).", "r²SCAN+rVV10 single point with band energies (11 atoms, 324 k-points, bands at 142 k-points, spin-polarised): 39 s on 16 vCPUs (AMD EPYC).", "r²SCAN+rVV10 single point with density of states (11 atoms, 144 k-points, 1,152-point k-mesh for the density of states, spin-polarised): 36 s on 16 vCPUs (AMD EPYC).", "r²SCAN+rVV10+SOC single point with density of states (11 atoms, 144 k-points, 1,152-point k-mesh for the density of states): 81 s on 16 vCPUs (AMD EPYC).", "Together these used 3.2 vCPU-hours."]}}